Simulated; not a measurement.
{"formula": "RbHgPuCl6", "space_group": "P-31c", "property": "magnetic ground state among collinear orders", "method": {"name": "r²SCAN+U (U = 1 eV on Pu)", "program": "dft", "known_error": "Our tests don't give its error for the magnetic order of a compound of Np or Pu, and it can choose the wrong order, or give one to a crystal that really has none."}, "notes": ["The moments are spins alone, and a site's is that within a sphere whose radius is about 0.4 of its atom's shortest bond.", "The values with spin–orbit coupling rest on a further run, with no atom moved and the spins started along c. All the others leave it out. A small change in an actinide's spin doesn't show that the coupling matters little.", "The moments on plutonium are the spins alone, without the orbital moment, which opposes the spin and is usually as large or larger. The real moments on plutonium, and their order, may be quite different, or they may vanish. With five 5f electrons plutonium's real moment is about 1 μB at most, and with six it is zero, so a larger spin here doesn't mean a larger real moment.", "This is the lowest state found from nine collinear starts.", "With spin–orbit coupling a gap in r²SCAN+U is usually too narrow, so it needn't be nearer the real one than the gap without."], "caution": "Some of these results are doubtful; see the notes after them.", "values": {"magnetic_order": "ferromagnetic", "kind_of_order_is_decided_in_this_method": false, "net_moment_μB_per_formula_unit": 5.0, "magnetisation_T": 0.19, "site_moments_μB": {"Pu": 4.72}, "with_spin_orbit": {"sizes_of_spin_moments_μB": {"Pu": 4.56}, "net_spin_moment_μB_per_formula_unit": 4.86}, "without_it_on_the_same_k_points": {"sizes_of_spin_moments_μB": {"Pu": 4.72}, "net_spin_moment_μB_per_formula_unit": 5.0}}, "structure": {"cell": {"a": 7.068, "c": 14.291}, "sites": [["Rb", "2b", 0, 0, 0], ["Hg", "2c", "1/3", "2/3", 0.25], ["Pu", "2d", "2/3", "1/3", 0.25], ["Cl", "12i", -0.0053, 0.3675, 0.642]], "relaxed_in": "r²SCAN+U (U = 1 eV on Pu)", "starting_structure": "a calculated one from the Alexandria database"}, "ground_state": {"method": "r²SCAN+U", "program": "dft", "energy_above_hull_meV_per_atom": 47}, "notes_on_the_results": {"notes": ["The magnetic order is undecided, since the lowest states are too close to rank with confidence. One of them has opposed spins and no net moment, and the values are for another. The spins lie 7.1 Å or more apart and hardly couple, so they would be paramagnetic at all but the lowest temperatures.", "An order of the f orbitals strains the crystal by up to 0.3% and shifts atoms by up to 0.03 Å, which is averaged out in the structure that is given. Before that averaging, Pu has 6 Cl (2 at 2.73, 2 at 2.74 and 2 at 2.76 Å).", "The electrons with a U may settle in several states, and this is the lowest that a search found in this cell. The orbitals with a U have less symmetry than the starting structure, and the atoms were free to follow. A run that starts from free atoms' orbitals, with high parallel spins, ends instead in a metal. That lies 57 meV per atom above the lowest state that a search of the orbitals finds, with both on a starting guess that a learned potential had relaxed and DFT hadn't."]}}